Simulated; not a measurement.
{"formula": "FeRhPt14", "space_group": "Amm2", "property": "electric field gradients and quadrupole couplings", "method": {"name": "r²SCAN", "program": "dft", "known_error": "In our tests on 74 crystals, none a known magnet or with a U, 83 quadrupole couplings lay typically 10% from the measured ones, but small ones can be far off, and in four salts with nearly degenerate d orbitals Fe's Mössbauer splittings were mostly 1.6 to 3 times too large."}, "notes": ["Spin–orbit coupling is left out, which can move the gradients at and beside Pt. In our tests it moved some heavy elements' by next to nothing, and Bi's in Bi₂Se₃ by over half.", "The gradients are those of the magnetic state, whose order, uneven filling of the orbitals or slight distortion can give a site a gradient or an asymmetry that the structure's symmetry forbids.", "The remaining notes are on the crystal's structure and ground state.", "r²SCAN puts the magnetic metals Cr, Fe and Co too low in energy beside many of their compounds, so one that has been made can seem unstable, most of all where that element is among its competing phases.", "The magnetic orders were compared without spin–orbit coupling, which is strong on Rh, and can change which is lowest.", "r²SCAN can give a metal moments that are too large, or that the real one lacks, and can choose the wrong order."], "caution": "Some of these results are doubtful; see the notes after them.", "values": {"sites": null}, "structure": {"cell": {"a": 9.154, "b": 5.521, "c": 9.579}, "sites": [["Fe", "2a", 0, 0, 0], ["Rh", "2a", 0, 0, 0.499], ["Pt", "2b", 0.5, 0, 0.1659], ["Pt", "2b", 0.5, 0, 0.6662], ["Pt", "4c", 0.2437, 0, 0.8355], ["Pt", "4c", 0.2476, 0, 0.3346], ["Pt", "4d", 0, 0.2488, 0.2513], ["Pt", "4e", 0.5, 0.2497, 0.9163], ["Pt", "8f", 0.2416, 0.2487, 0.0827]], "relaxed_in": "r²SCAN", "starting_structure": "a calculated one from the Alexandria database"}, "ground_state": {"method": "r²SCAN", "program": "dft", "energy_above_hull_meV_per_atom": 48, "magnetic_order": "ferromagnetic"}, "notes_on_the_results": {"notes": ["The gradients are for atoms at rest. Vzz is the tensor's principal value of largest size, in 10²¹ V/m², and η its asymmetry. A site's number counts its element's sites in the structure's order. None is given as a value, since a gradient at Pt didn't settle.", "At Pt1, Vzz = −1.74 along a and η = 0.48. A coarser mesh of k-points changes it by 13%.", "At Pt2, Vzz = −4.45 along a and η = 0.19. A coarser mesh of k-points changes it by 7%.", "At Pt3, Vzz = −1.62 along b (towards a neighbouring Pt) and η = 0.15. A coarser mesh of k-points changes it by 11%.", "At Pt4, Vzz = −1.41 along b (towards a neighbouring Pt) and η = 0.71. A coarser mesh of k-points changes it by 12%.", "At Pt5, Vzz = +4.13 towards a neighbouring Fe and η = 0.61.", "The gradient at Pt6 didn't settle, since its Vzz of about +0.82 changes by 0.28 on a coarser mesh of k-points.", "At Pt7, Vzz = +2.41 at 44° to its shortest bond (to Fe) and η = 0.59. A coarser mesh of k-points changes it by 8%.", "By Löwdin's projections, Pt2's d orbitals hold 9.02 electrons, and dxy + dx²−y² − (dxz + dyz)/2 − dz² is −0.17, with z along the axis of Vzz; Pt5's d orbitals hold 8.95 electrons, and dxy + dx²−y² − (dxz + dyz)/2 − dz² is −0.07, with z along the axis of Vzz; Pt7's d orbitals hold 8.95 electrons, and dxy + dx²−y² − (dxz + dyz)/2 − dz² is −0.03, with z along the axis of Vzz. These counts move charge from anions to cations, so they compare only between sites with like neighbours, and to about 0.03 electron. A positive imbalance makes Vzz more positive, but uneven p orbitals, which aren't counted, often outweigh it.", "Vzz at other sites: Fe −2.06, Rh +2.12.", "At another element's site that isn't called unsure, a coarser mesh of k-points may change the gradient by up to a quarter, or by 0.04 × 10²¹ V/m² where it is small."]}, "run_times": {"this_property": ["r²SCAN single point with electric field gradients, 2 runs (16 atoms, spin-polarised, 800 eV cutoff): 7.6 min (384 k-points) and 17 min (768 k-points) on 16 vCPUs (Intel Xeon).", "r²SCAN single point (16 atoms, 1,008 k-points, spin-polarised): 5.7 min on 16 vCPUs (Intel Xeon).", "Together these used 8.2 vCPU-hours."]}}